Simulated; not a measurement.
{"formula": "Ta3RuB7", "space_group": "Cmcm", "property": "plasma frequency and Fermi velocity", "method": {"name": "r²SCAN", "program": "The DFT code and BoltzTraP2 26.3.1", "known_error": "In our tests on 28 metals, its plasma frequencies missed the measured ones by 13% in the median and were mostly too high, most of all in the magnets Fe and FeSn, at 1.7 and 2.6 times the measured."}, "notes": ["BoltzTraP2 interpolated the bands from 1194 irreducible k-points. The sums over the Fermi surface are at 300 K, without spin–orbit coupling. The plasma frequency is Drude's, unscreened. All electrons are taken to have one mean free path λ, which isn't calculated. Correlations that make electrons heavier are left out."], "structure": {"cell": {"a": 3.242, "b": 14.362, "c": 8.869}, "sites": [["Ta", "4c", 0, 0.2487, 0.25], ["Ta", "8f", 0, 0.3911, 0.5549], ["Ru", "4c", 0, 0.4511, 0.25], ["B", "4c", 0, 0.0734, 0.25], ["B", "8f", 0, 0.0136, 0.5914], ["B", "8f", 0, 0.1346, 0.6492], ["B", "8f", 0, 0.2281, 0.5344]], "relaxed_in": "r²SCAN", "starting_structure": "a calculated one from the Alexandria database"}, "values": {"plasma_frequency_eV": 4.05, "rms_fermi_velocity_1e5_m_per_s": 5.32, "resistivity_times_mean_free_path_1e-16_ohm_m2": 17.1, "lowest_plasma_frequency_eV": 3.72, "highest_plasma_frequency_eV": 4.41, "resistivity_times_mean_free_path_along_best_axis_1e-16_ohm_m2": 14.6, "resistivity_times_mean_free_path_along_worst_axis_1e-16_ohm_m2": 20.6}, "ground_state": {"method": "r²SCAN", "program": "dft", "energy_above_hull_meV_per_atom": 113, "magnetic_order": "none"}, "notes_on_the_results": {"notes": ["The plasma frequency is 4.41 eV along c, 4.00 along a and 3.72 along b, with a root mean square of 4.05. On their own k-mesh, these sums have 0.21 states per eV and atom at the Fermi level.", "The resistivity times λ is 14.6 × 10⁻¹⁶ Ω m² along c, 17.1 along a and 20.6 along b, with a harmonic mean of 17.1."]}, "run_times": {"this_property": ["r²SCAN single point with band energies, 7 runs (22 atoms, 240 k-points): from 16 s (bands at 88 k-points) to 37 s (bands at 1,194 k-points) on 16 vCPUs (Intel Xeon), summing to 3.1 min.", "BoltzTraP2, band interpolation and Boltzmann transport, 4 runs (22 atoms, 8 bands): from 3 s (88 irreducible k-points) to 8 s (1,194 irreducible k-points) on 4 vCPUs (AMD EPYC), summing to 20 s.", "Together these used 50 vCPU-minutes."]}}